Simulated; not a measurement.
{"formula": "SnPO3F", "space_group": "P2_1/c", "property": "point defect", "of": {"defect": "interstitial H"}, "method": {"name": "DD-RSH-CAM supercell at one k-point, with the atoms held where r²SCAN+rVV10 left them after a search in PBEsol, and corrected for its size", "program": "VASP 6.6.1, with our DFT code for the band gap and the permittivities, and pydefect 0.10.1 for the correction", "known_error": "Hydrogen's levels were 0.13 eV from measured ones on average in eight semiconductors, though in wide gaps it came out deep where a shallow state is also seen."}, "notes": ["Charges from +1 to −1 were calculated, in a supercell of 96 atoms whose images lie 10.3 Å apart. There, at one mean-value k-point, away from Γ, VASP relaxed twelve defect structures with PBEsol, and then, with r²SCAN+rVV10, the best at each charge that the defect held. A relaxation stops, often at its first step in the second functional, once it is predicted to gain under 4 meV more in the first or 8 meV in the second, and that gain is counted. One that runs out of steps may have up to 50 meV left. The size correction (after Kumagai and Oba) uses a static permittivity of 7.8 to 8.9 by axis.", "VASP then ran DD-RSH-CAM on four of the defect's structures and on the perfect cell, with the atoms held. Those are the states that were stable in r²SCAN or might become so, and the hybrid hasn't tested any other charge. The valence-band top is the perfect cell's highest level, moved by r²SCAN's step from its k-point to the true top, and the gap of 5.9 eV is DD-RSH-CAM's by our DFT code. These values leave out spin–orbit coupling, which narrows the ground state's gap by 0.02 eV. DD-RSH-CAM's share of exact exchange falls from 100% at short range to 32% at long range, which is the inverse of the crystal's electronic permittivity, and is half way between at 0.4 Å.", "Only its likeliest places were calculated, so a lower one may have been missed. Only the nearest neighbours are listed, so longer bonds may be left out.", "In our tests on nine oxides of Zn, Cd or main-group metals, DD-RSH-CAM's gap was always wider than the measured one, by 0.7 eV on average. So this gap may be too wide, and levels may lie nearer one edge or both than is given.", "The remaining notes are on the crystal's structure and ground state.", "The gap in r²SCAN+rVV10 is typically 20 to 30% too narrow, by our tests."], "caution": "Some of these results are doubtful; see the notes after them.", "values": {"host_band_gap_eV": 5.89, "stable_charges": [1, -1], "transition_levels": [{"charges": "+1/-1", "above_valence_band_eV": 3.13, "below_conduction_band_eV": 2.76}]}, "structure": {"cell": {"a": 4.623, "b": 12.443, "c": 6.099, "beta": 98.1}, "sites": [["Sn", "4e", 0.0289, 0.1249, 0.2655], ["P", "4e", 0.4029, 0.6483, 0.8419], ["O", "4e", 0.2132, 0.7302, 0.7071], ["O", "4e", 0.2401, 0.5752, 0.9829], ["O", "4e", 0.3138, 0.1948, 0.5387], ["F", "4e", 0.4998, 0.5718, 0.6614]], "relaxed_in": "r²SCAN+rVV10", "starting_structure": "a calculated one from the Materials Project"}, "ground_state": {"method": "r²SCAN+rVV10", "program": "our DFT code", "energy_above_hull_meV_per_atom": 0, "magnetic_order": "none"}, "notes_on_the_results": {"notes": ["As the Fermi level rises through the gap, the defect's charge goes from +1 to −1. (+1/−1) lies 3.13 eV above the valence-band top and 2.76 eV below the conduction-band bottom. It takes more than one electron at once (negative U), and there the charge 0 lies 1.11 eV higher.", "Counting from the valence-band top, the study from r²SCAN+rVV10's energies, in HSE06's gap of 4.5 eV, has (+1/−1) at 2.00 eV. That puts (+1/−1) 2.45 eV below HSE06's conduction-band bottom.", "At a charge of +1, it has 1 O at 0.98 Å. At a charge of −1, it has 1 P at 1.38 Å, and one F atom has moved 1.9 Å away from it.", "At a charge of −1, DD-RSH-CAM leaves a force of 1.6 eV/Å, net of any in the perfect cell, on an atom, so that state might gain up to some tenths of an eV by relaxing."]}, "run_times": {"this_property": ["Our DFT code, r²SCAN DFPT permittivity and Born charges with their ground state (24 atoms, 24 k-points, further k-points of its own for the field's response): 15 s on 16 vCPUs (AMD EPYC).", "Our DFT code, RPA@r²SCAN dielectric matrix at one q-point with its ground state (24 atoms, 3 k-points, 1,449 empty bands, 150 eV screening cutoff): 50 s on 16 vCPUs (AMD EPYC).", "Our DFT code, DD-RSH-CAM single point (24 atoms, 18 k-points): 1.8 min on 16 vCPUs (AMD EPYC).", "Our DFT code, DD-RSH-CAM's screened stand-in single point with band energies (24 atoms, 18 k-points, bands at 1 k-point): 86 s on 16 vCPUs (AMD EPYC).", "Our DFT code, r²SCAN single point (24 atoms, 24 k-points): 14 s on 4 vCPUs (AMD EPYC).", "Our DFT code, r²SCAN single point (24 atoms, 112 k-points): 11 s on 16 vCPUs (AMD EPYC).", "Our DFT code, r²SCAN single point with band energies, 3 runs (24 atoms): from 7 s (24 k-points, bands at 24 k-points) to 13 s (56 k-points, bands at 4 k-points) on 16 vCPUs (AMD EPYC), summing to 33 s.", "Our DFT code, HSE06 single point with band energies (24 atoms, 18 k-points, bands at 1 k-point): 2.1 min on 16 vCPUs (AMD EPYC).", "Our DFT code, r²SCAN DFPT Γ-point phonons, permittivity and Born charges with their ground state (24 atoms, 24 k-points, further k-points of its own for the field's response): 65 s on 16 vCPUs (AMD EPYC).", "pydefect, finite-size charge corrections, 23 runs: 2 to 4 s each on 4 vCPUs, summing to 69 s.", "Its runs, timed or not, include those on the perfect crystal, and the semilocal search for the defect's structures."]}}